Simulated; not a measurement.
{"formula": "LaPtBi", "space_group": "F-43m", "property": "relaxed structure and formation energy", "method": {"name": "r²SCAN+rVV10", "program": "dft", "known_error": "On compounds with a large volume per atom in our tests, it missed measured formation enthalpies by 0.06 eV per atom and volumes by 1.7% on average. Its competing phases and elements may have used one too. Put on one zero, their energies agreed within 0.13 meV per atom in nine of ten, but about one magnetic run in fifty ended in another state."}, "notes": ["A learned potential took the relaxation's first steps, and DFT finished it. No distortion of lower symmetry was looked for, except any that an order of spins or orbitals brings, so the crystal may be unstable against one.", "The hull is built from a list of measured and predicted phases of these elements, in the same method. Most of those were relaxed by a learned potential and then loosely by DFT, which in a few left the potential's cell as it was.", "In our tests the cohesive energies of 22 transition metals missed by 0.4 eV per atom on average, and a compound carries its elements' errors in proportion.", "Without spin–orbit coupling, which lowers free atoms of Tl, Pb, Bi and Po, the cohesive energy is too high.", "The formation energy is relative to double hcp La, fcc Pt and rhombohedral Bi.", "The relaxed crystal is itself among the listed phases, one from the Materials Project."], "caution": "Some of these results are doubtful; see the notes after them.", "structure": {"cell": {"a": 6.903}, "sites": [["La", "4a", 0, 0, 0], ["Pt", "4c", 0.25, 0.25, 0.25], ["Bi", "4b", 0.5, 0.5, 0.5]], "relaxed_in": "r²SCAN+rVV10", "before_relaxation": {"source": "a calculated one from the Materials Project", "space_group": "F-43m", "cell": {"a": 6.936}, "sites": [["La", "4a", 0, 0, 0], ["Pt", "4c", 0.25, 0.25, 0.25], ["Bi", "4b", 0.5, 0.5, 0.5]]}}, "values": {"formation_energy_eV_per_atom": -1.147, "energy_above_hull_meV_per_atom": 0, "cohesive_energy_eV_per_atom": 5.45, "band_gap_eV": 0.0, "states_at_fermi_level_per_eV_per_atom": 0.005, "unenhanced_sommerfeld_coefficient_mJ_per_K2_per_mol_of_atoms": 0.011, "density_g_per_cm3": 10.96, "volume_Å3_per_atom": 27.42, "magnetic_order": "none", "formation_energy_with_spin_orbit_eV_per_atom": -1.095, "band_gap_with_spin_orbit_eV": 0.0, "states_at_fermi_level_with_spin_orbit_per_eV_per_atom": 0.011, "dimensions_of_bonding": 3, "is_polar": false, "nearest_neighbours_Å": {"La–Pt": 2.99, "Pt–Bi": 2.99}, "neighbours": {"La": "4 Pt at 2.99 Å and 6 Bi at 3.45 Å", "Pt": "4 La at 2.99 Å and 4 Bi at 2.99 Å", "Bi": "4 Pt at 2.99 Å and 6 La at 3.45 Å"}, "lowest_mixture_of_other_formulas": [{"formula": "La3Pt3Bi4", "space_group": "I-43d", "share_of_atoms": 0.631, "formation_energy_eV_per_atom": -1.026, "structure_is_from": "the Materials Project"}, {"formula": "La7Pt16", "space_group": "I-42m", "share_of_atoms": 0.207, "formation_energy_eV_per_atom": -1.123, "structure_is_by_analogy": true}, {"formula": "LaBi", "space_group": "Fm-3m", "share_of_atoms": 0.162, "formation_energy_eV_per_atom": -1.305, "structure_is_from": "the Materials Project"}], "energy_above_that_mixture_meV_per_atom": -56}, "notes_on_the_results": {"notes": ["The values with spin–orbit coupling rest on a further run, with no atom moved. All the others leave it out. In our tests on four compounds of Pb, formation energies lay 0.12 eV per atom below measured enthalpies on average without the coupling, and 0.03 below with it. The states vary steeply with energy near the Fermi level, so their average can be far from the density at that level itself.", "The states at the Fermi level are averaged over about 0.1 eV. The mesh of k-points doesn't resolve so few, so they and the Sommerfeld coefficient are only rough.", "Learned potentials relaxed some other structures of this formula and put them higher, and DFT didn't calculate them. The nearest is in space group P6_3/mmc, and is estimated to lie about 110 meV per atom higher.", "No lower state came from starting with parallel spins.", "Any gap is under 0.05 eV, as the valence and conduction bands touch or nearly do. They are at most 0.01 eV apart.", "With spin–orbit coupling it has no gap, as the valence and conduction bands touch. Without it there is none, as they touch.", "Its bands, in r²SCAN+rVV10, touch or overlap only slightly, and that functional can close a real gap."]}, "run_times": {"relaxation_and_ground_state": ["The learned potential PET-MAD, first guess at the structure, which DFT may not use (3 atoms): 9 s on 4 vCPUs (AMD EPYC).", "r²SCAN+rVV10 single point, 4 runs (3 atoms): from 5 s (7×7×7 k-mesh, light settings) to 8 s (5×5×5 k-mesh, spin-polarised) on 4 vCPUs (AMD EPYC), summing to 26 s.", "r²SCAN+rVV10 relaxation, 2 runs (3 atoms, 3 steps): 7 s (8×8×8 k-mesh) and 17 s (14×14×14 k-mesh) on 4 vCPUs (AMD EPYC).", "r²SCAN+rVV10 single point with band energies, 3 runs (3 atoms, 8×8×8 k-mesh): from 5 s (bands at 2 k-points) to 18 s (bands at 298 k-points) on 4 vCPUs (AMD EPYC), summing to 34 s.", "r²SCAN+rVV10 single point with density of states (3 atoms, 12×12×12 k-mesh): 12 s on 4 vCPUs (AMD EPYC).", "r²SCAN+rVV10+SOC single point with density of states (3 atoms, 12×12×12 k-mesh): 20 s on 16 vCPUs (AMD EPYC).", "r²SCAN+rVV10+SOC single point with band energies (3 atoms, 12×12×12 k-mesh, bands at 9 k-points): 12 s on 16 vCPUs (AMD EPYC).", "Together these used 16 vCPU-minutes."]}}